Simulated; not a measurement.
{"formula": "Nd3NiAlS7", "space_group": "P6_3", "property": "surface energy and band edges", "of": {"face": "(1 0 -1 1)", "terminations": ["half a plane of S, with half a plane of S at 0.18 Å and Ni at 0.72 Å beneath it as cut", "AlS, with half a plane of S at 0.24 Å, half a plane of S at 0.36 Å and Nd at 0.66 Å beneath it as cut"]}, "method": {"name": "r²SCAN on a slab", "program": "our DFT code"}, "notes": ["The cut isn't flat, but goes round some atoms.", "The cut breaks 7.7 Nd–S (2.84 to 3.08 Å), 2.9 Ni–S (2.44 to 2.53 Å) and 1.9 Al–S (2.22 Å) bonds per nm², for the two new faces together.", "The slab's two sides differ, so its energy and stress are their means, and any pair of numbers is in the order of the terminations.", "The slab is bare and stoichiometric. A learned potential (PET-OMat) chose its cut.", "The remaining notes are on the crystal's structure and ground state.", "Nd is calculated as trivalent, with its 4f electrons held in the core, so their moment and levels are left out. Its PAW file is pslibrary's, regenerated with an added f projector that was set by agreement with VASP.", "r²SCAN can choose the wrong magnetic order, or give one to a crystal that really has none."], "caution": "Some of these results are doubtful; see the notes after them.", "values": {"mean_surface_energy_J_per_m2": null, "ionisation_energy_eV": null, "electron_affinity_eV": null}, "structure": {"cell": {"a": 9.877, "c": 6.203}, "sites": [["Nd", "6c", 0.1538, 0.3759, 0], ["Ni", "2a", 0, 0, 0.3219], ["Al", "2b", "1/3", "2/3", 0.4237], ["S", "2b", "1/3", "2/3", 0.7821], ["S", "6c", 0.0952, 0.2264, 0.5834], ["S", "6c", 0.0943, 0.5709, 0.2787]], "relaxed_in": "r²SCAN", "starting_structure": "a calculated one from the Materials Project", "slab": {"atoms": 96, "thickness_A": 20.1, "surface_cell": {"a": 9.88, "b": 11.66, "gamma": 64.9}}}, "ground_state": {"method": "r²SCAN", "program": "our DFT code", "energy_above_hull_meV_per_atom": 0, "magnetic_order_without_4f_moments": "antiferromagnetic"}, "notes_on_the_results": {"notes": ["Those differ slightly, which adds to the error of any difference between the runs, and can by itself fail a check.", "As cut, the slab has an electric field inside, from a polar cut or from charge that passes between its sides, and it wasn't relaxed. Another termination of this face needn't have one. Such a field tilts a slab's levels, and makes its energy depend on its thickness. So its figures are unreliable, and none is given as a value.", "The remaining notes are on the crystal's structure and ground state.", "Without a U, the gap in r²SCAN of a compound with moments on an open d shell can be several times too narrow."], "on_the_method": {"known_error": "None applies, since it gives no value."}}, "run_times": {"this_property": ["The learned potential PET-OMat, first guess at the structure, which DFT may not use (24 atoms): 9 s on 4 vCPUs (Intel Xeon).", "The learned potential PET-OMat, screening and relaxations of candidate slabs, 5 runs: from 64 s (at most 96 atoms, 1 face) to 10 min (at most 96 atoms, 13 faces) on 16 vCPUs (AMD EPYC), summing to 20 min.", "Our DFT code, r²SCAN relaxation in a fixed cell, 4 runs (spin-polarised, cell with vacuum): from 71 s (48 atoms, 6 k-points, 6 steps) to 3.8 min (72 atoms, 12 k-points, 6 steps) on 16 vCPUs (AMD EPYC), summing to 9.4 min.", "Our DFT code, r²SCAN single point, 23 runs (spin-polarised): from 15 s (24 atoms, 36 k-points) to 22 min (96 atoms, 30 k-points, cell with vacuum) on 16 vCPUs (AMD EPYC), summing to 88 min.", "Our DFT code, r²SCAN single point (120 atoms, 25 k-points, spin-polarised, cell with vacuum): 13 min on 32 vCPUs (AMD EPYC).", "Our DFT code, r²SCAN single point with band energies, 3 runs (spin-polarised): from 16 s (24 atoms, 36 k-points, bands at 1 k-point) to 4.3 min (72 atoms, 36 k-points, bands at 6 k-points, cell with vacuum) on 16 vCPUs (AMD EPYC), summing to 8.6 min.", "Our DFT code, HSE06 single point with band energies (24 atoms, 36 k-points, bands at 2 k-points, spin-polarised): 17 min on 16 vCPUs (AMD EPYC).", "Our DFT code, HSE06 single point, unfinished (48 atoms, 6 k-points, spin-polarised, cell with vacuum): 6.7 h on 16 vCPUs (AMD EPYC).", "Our DFT code, HSE06 single point, unfinished (48 atoms, 9 k-points, spin-polarised, cell with vacuum): 5.0 h on 32 vCPUs (AMD EPYC).", "Our DFT code, r²SCAN single point, 2 runs (72 atoms, spin-polarised, cell with vacuum): 6.6 min (9 k-points) and 18 min (36 k-points) on 16 vCPUs (AMD EPYC).", "Our DFT code, r²SCAN relaxation in a fixed cell, 2 runs (spin-polarised, cell with vacuum): 11 min (48 atoms, 4 k-points, 6 steps) and 30 min (72 atoms, 9 k-points, 9 steps) on 16 vCPUs (AMD EPYC).", "Together these used 329 vCPU-hours.", "These runs were for 8 cuts of its faces together."]}}